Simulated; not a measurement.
{"material": "NbO on CdZnTe₂(110)", "family": "metallic compounds on III–V and II–VI semiconductors", "design": {"semiconductor": "CdZnTe2", "face": "(110)", "contact": "NbO"}, "name": "NbO on CdZnTe₂(110)", "semiconductor": "CdZnTe2", "semiconductor_face": "(110)", "contact": "NbO", "contact_structure": "relaxed from COD 1010410", "contact_space_group": "Pm-3m", "spin": "none, so any magnetic order is left out", "terminating_element": null, "segregated_element": null, "method": "Periodic cells of alternating semiconductor and contact, each with two interfaces and its own orientation of the contact, which takes the strain. The learned potential PET-MAD chose each cell's endings and arrangement. Our DFT code then relaxed all but the semiconductor's middle in r²SCAN (PAW, 480 eV). A barrier joins r²SCAN's Fermi level to the bulk's HSE06 band edges through the electrostatic potential in that middle, with spin–orbit coupling in the valence edge. It and the interface energy are means of the cell's two interfaces. The interface energy is against the bulk semiconductor and the strained contact, whose strain energy is the learned potential's, at the chemical potentials given, which are in the middle of any range that is left free, and against the pure element for any added atoms. That with no reservoir has each cell at the potentials that favour it least, of those that the two crystals allow with the difference between the two mixed elements held as given. A relaxation has settled once its forces are under 0.12 eV/Å and the next step promises under 0.03 eV, or once they are under 0.35 eV/Å and two steps have gained under 0.03 eV.", "check_against_measurements": {"summary": "This method failed its comparison with measurements on such contacts. Against 47 published barriers of cleanly laid contacts on III–V crystals, nearly all pure metals and two on an antimony-covered face, it was 0.30 eV off (root mean square), and 0.19 eV too low on average. The difference between two contacts on one crystal was 0.22 eV off, which is worse than the 0.17 eV of predicting none, though the difference between two semiconductors under one metal did beat that. These compounds, the ordered alloys and interface energies are unchecked. So these values are this method's, and aren't known to be a real contact's.", "properties": {}}, "notes": ["every interface is clean and at 0 K; the search lets the outer 3 to 4 Å of each crystal mix, which for a reactive metal can take up most or all of the contact, as that may be only 11 Å thick", "the search is short and can miss the lowest arrangement, and the barriers have no image lowering or band bending", "the k-mesh is shifted to leave out the zone's centre, so states at a band's very edge aren't sampled; a negative barrier means that the Fermi level lies in the band, and its size is rough", "VASP supplied the band edges' small steps from the k-mesh to the true extrema, and the spin–orbit shift", "the two mixed elements' chemical potentials differ as the energies of formation of CdTe and ZnTe do, or as nearly as the contact allows", "CdZnTe₂ is an ordered crystal, which stands for the alloy with equal parts", "a parent compound's calculated gap is 0.2 to 0.4 eV too narrow, so this crystal's is probably narrower than the real alloy's", "the comparison with measurements above has no II–VI crystal; in a separate one, electron barriers on ZnS, ZnTe and CdTe were nearly 0.4 eV too low"], "caution": "Some of these results are doubtful; see the notes after them.", "electron_barrier_eV": 0.52, "hole_barrier_eV": 0.96, "hse06_band_gap_eV": 1.48, "interface_energy_J_per_m2": -0.13, "interface_energy_with_no_reservoir_J_per_m2": 1.53, "values_are": "means over the cells", "cells_without_a_result": 0, "barrier_standard_error_eV": 0.08, "barrier_standard_error_is": "from the 0.14 eV by which such a contact's cells usually scatter", "chemical_potentials_against_the_elements_eV": {"Cd": -0.56, "Zn": -0.56, "Te": -0.56, "Nb": -2.22, "O": -2.22}, "cells": [{"contact_face": "(100)", "contact_strains_percent": [6.9, -0.1], "area_angstrom2": 114.0, "formula": "Cd28Nb57O67Te52Zn24", "electron_barrier_eV": 0.47, "hole_barrier_eV": 1.01, "interface_energy_J_per_m2": 0.02, "k_mesh": [4, 2, 1], "largest_force_eV_per_angstrom": 0.142, "relaxation_settled": true, "thickest_mixed_layer_angstrom": 0.0, "contact_atoms": 124, "contact_atoms_over_3.6_angstrom_from_the_semiconductors": 105, "structure_from_the_learned_potential": {"lattice_angstrom": [[0.0, 6.376, 0.0], [-17.871, 0.0, 0.0], [3.723, 2.844, 45.195]], "species": ["O", "O", "O", "O", "O", "Nb", "O", "Nb", "Nb", "Nb", "Nb", "Nb", "Nb", "Nb", "Nb", "Nb", "Nb", "Nb", "O", "O", "Nb", "O", "O", "O", "O", "O", "O", "O", "O", "O", "Nb", "O", "Nb", "Nb", "Cd", "Te", "Te", "Te", "Te", "Cd", "Cd", "Cd", "Te", "Zn", "Te", "Zn", "Zn", "Zn", "Te", "Te", "Cd", "Te", "Te", "Te", "Cd", "Te", "Cd", "Cd", "Zn", "Te", "Zn", "Te", "Zn", "Te", "Zn", "Te", "Te", "Cd", "Te", "Cd", "Te", "Cd", "Te", "Cd", "Zn", "Te", "Zn", "Te", "Zn", "Te", "Zn", "Te", "Te", "Cd", "Te", "Cd", "Te", "Cd", "Te", "Cd", "Zn", "Te", "Zn", "Te", "Zn", "Te", "Zn", "Te", "Te", "Cd", "Te", "Cd", "Te", "Cd", "Te", "Cd", "Zn", "Te", "Zn", "Te", "Zn", "Te", "Zn", "Te", "Te", "Cd", "Te", "Cd", "Te", "Cd", "Te", "Cd", "Te", "Te", "Te", "Zn", "Zn", "Zn", "Zn", "Te", "Cd", "Cd", "Cd", "Cd", "Te", "Te", "Te", "Te", "O", "Nb", "O", "O", "O", "O", "O", "O", "O", "O", "Nb", "O", "Nb", "Nb", "O", "Nb", "O", "O", "Nb", "Nb", "Nb", "Nb", "Nb", "Nb", "Nb", "Nb", "Nb", "Nb", "O", "Nb", "Nb", "O", "O", "O", "O", "O", "O", "O", "O", "O", "O", "O", "O", "O", "O", "O", "O", "O", "Nb", "Nb", "Nb", "Nb", "Nb", "Nb", "Nb", "Nb", "Nb", "Nb", "Nb", "Nb", "Nb", "Nb", "Nb", "Nb", "Nb", "Nb", "O", "O", "O", "O", "O", "O", "O", "O", "O", "O", "O", "O", "O", "O", "O", "O", "O", "O", "Nb", "Nb", "Nb", "Nb", "Nb", "Nb"], "cartesian_positions_angstrom": [[-15.104, 5.347, -19.59], [-3.135, 5.341, -19.419], [-0.193, 2.154, -19.467], [-12.135, 2.15, -19.447], [-6.146, 2.151, -19.36], [-13.56, 3.84, -19.479], [-9.167, 5.339, -19.33], [-13.558, 0.474, -19.468], [-16.634, 3.831, -19.475], [-16.637, 0.488, -19.469], [-4.745, 0.447, -19.318], [-4.734, 3.862, -19.323], [-7.544, 3.86, -19.255], [-7.542, 0.449, -19.25], [-1.551, 3.878, -19.301], [-1.551, 0.431, -19.296], [-10.769, 0.432, -19.256], [-10.766, 3.874, -19.255], [-4.674, 3.873, -17.458], [-4.674, 0.42, -17.443], [-15.116, 2.129, -17.493], [-7.464, 3.935, -17.395], [-7.474, 0.356, -17.385], [-1.463, 3.924, -17.421], [-10.925, 0.35, -17.39], [-13.745, 3.689, -17.483], [-1.438, 0.37, -17.422], [-10.929, 3.938, -17.388], [-16.482, 3.721, -17.468], [-13.745, 0.61, -17.44], [-17.879, 5.342, -17.4], [-16.482, 0.595, -17.432], [-12.388, 5.344, -17.373], [-6.016, 5.351, -17.216], [-15.464, 3.066, -14.608], [-8.948, 5.147, -14.572], [-4.625, 4.984, -14.469], [-13.368, 5.01, -14.511], [-17.709, 4.888, -14.459], [-2.248, 3.566, -14.423], [-11.078, 3.541, -14.009], [-6.9, 3.51, -13.862], [-2.244, 1.494, -12.463], [-17.865, 0.043, -12.293], [-15.627, 1.468, -12.292], [-4.467, 0.035, -12.263], [-8.971, 6.288, -12.246], [-13.416, 0.016, -12.253], [-11.171, 1.443, -12.226], [-6.744, 1.404, -12.147], [-2.22, 3.152, -10.145], [-0.025, 4.936, -10.073], [-4.437, 4.921, -10.049], [-13.408, 4.913, -10.038], [-15.656, 3.212, -10.059], [-8.946, 4.89, -9.99], [-11.185, 3.178, -9.99], [-6.68, 3.213, -9.96], [-13.426, -0.001, -7.805], [-15.654, 1.472, -7.835], [-8.94, 0.003, -7.789], [-11.181, 1.443, -7.793], [-4.44, -0.003, -7.805], [-6.691, 1.441, -7.79], [-17.885, -0.001, -7.815], [-2.232, 1.488, -7.856], [-13.403, 4.912, -5.585], [-15.637, 3.188, -5.585], [-8.936, 4.912, -5.585], [-11.169, 3.188, -5.585], [-4.468, 4.912, -5.585], [-6.702, 3.188, -5.585], [-17.871, 4.912, -5.585], [-2.234, 3.188, -5.585], [-13.403, 0.0, -3.351], [-15.637, 1.464, -3.351], [-8.936, 0.0, -3.351], [-11.169, 1.464, -3.351], [-4.468, 0.0, -3.351], [-6.702, 1.464, -3.351], [-17.871, 0.0, -3.351], [-2.234, 1.464, -3.351], [-13.403, 4.912, -1.117], [-15.637, 3.188, -1.117], [-8.936, 4.912, -1.117], [-11.169, 3.188, -1.117], [-4.468, 4.912, -1.117], [-6.702, 3.188, -1.117], [-17.871, 4.912, -1.117], [-2.234, 3.188, -1.117], [-13.403, 0.0, 1.117], [-15.637, 1.464, 1.117], [-8.936, 0.0, 1.117], [-11.169, 1.464, 1.117], [-4.468, 0.0, 1.117], [-6.702, 1.464, 1.117], [-17.871, 0.0, 1.117], [-2.234, 1.464, 1.117], [-13.403, 4.912, 3.351], [-15.637, 3.188, 3.351], [-8.936, 4.912, 3.351], [-11.169, 3.188, 3.351], [-4.468, 4.912, 3.351], [-6.702, 3.188, 3.351], [-17.871, 4.912, 3.351], [-2.234, 3.188, 3.351], [-13.403, 0.0, 5.585], [-15.637, 1.464, 5.585], [-8.936, 0.0, 5.585], [-11.169, 1.464, 5.585], [-4.468, 0.0, 5.585], [-6.702, 1.464, 5.585], [-17.871, 0.0, 5.585], [-2.234, 1.464, 5.585], [-13.363, 4.924, 7.79], [-15.644, 3.289, 7.713], [-8.917, 4.927, 7.818], [-11.14, 3.188, 7.795], [-4.429, 4.934, 7.878], [-6.674, 3.22, 7.78], [-17.92, 4.942, 7.862], [-2.224, 3.137, 7.852], [-15.622, 1.453, 9.832], [-6.702, 1.432, 10.0], [-11.137, 1.498, 10.045], [-13.387, 6.376, 10.042], [-4.465, 0.03, 10.134], [-17.815, 6.417, 10.122], [-8.955, 6.327, 10.098], [-2.216, 1.465, 10.188], [-6.832, 3.551, 11.728], [-11.166, 3.673, 11.779], [-15.361, 3.437, 11.722], [-2.173, 3.643, 11.962], [-17.666, 4.945, 12.373], [-13.364, 5.197, 12.337], [-4.546, 4.986, 12.419], [-8.909, 5.148, 12.425], [-14.838, 1.825, 13.204], [-14.784, 1.799, 14.949], [-6.685, 3.424, 15.338], [-6.681, 0.21, 15.35], [-3.861, 3.392, 15.405], [-1.03, 3.399, 15.391], [-1.029, 0.227, 15.399], [-3.867, 0.243, 15.412], [-16.064, 0.248, 15.378], [-16.059, 3.362, 15.379], [-17.502, 5.015, 15.419], [-9.559, 3.188, 15.33], [-5.249, 5.017, 15.434], [-8.075, 1.81, 15.346], [-9.561, 0.447, 15.351], [-2.453, 1.808, 15.489], [-13.356, 3.113, 15.47], [-13.364, 0.497, 15.485], [-9.72, 3.287, 17.19], [-9.727, 0.35, 17.206], [-6.9, 3.336, 17.366], [-1.013, 3.327, 17.409], [-6.896, 0.297, 17.378], [-1.007, 0.296, 17.417], [-12.946, 3.306, 17.281], [-3.832, 3.323, 17.42], [-12.931, 0.324, 17.292], [-3.838, 0.298, 17.428], [-11.349, 1.814, 17.267], [-15.958, 3.537, 17.394], [-15.961, 0.078, 17.404], [-8.344, 5.0, 17.359], [-14.402, 4.995, 17.408], [-17.365, 1.807, 17.495], [-5.365, 1.814, 17.525], [-2.435, 4.995, 17.534], [-3.92, 0.22, 19.568], [-0.97, 3.406, 19.561], [-9.869, 0.223, 19.429], [-6.894, 3.408, 19.518], [-15.865, 0.24, 19.508], [-12.86, 3.422, 19.435], [-0.969, 0.217, 19.563], [-15.862, 3.381, 19.509], [-6.892, 0.223, 19.523], [-3.919, 3.407, 19.569], [-12.856, 0.205, 19.438], [-9.865, 3.408, 19.428], [-2.442, 1.815, 19.51], [-17.342, 4.997, 19.575], [-8.415, 1.819, 19.348], [-5.401, 4.999, 19.641], [-14.31, 1.815, 19.275], [-11.35, 5.0, 19.456], [-4.018, 0.11, 21.662], [-0.857, 3.504, 21.651], [-9.969, 0.116, 21.511], [-6.809, 3.518, 21.614], [-15.931, 0.116, 21.59], [-12.768, 3.514, 21.507], [-0.857, 0.116, 21.65], [-15.924, 3.508, 21.593], [-6.808, 0.107, 21.614], [-4.013, 3.516, 21.663], [-12.768, 0.11, 21.507], [-9.963, 3.512, 21.514], [-2.434, 4.999, 21.644], [-17.324, 1.809, 21.61], [-8.39, 5.0, 21.564], [-5.416, 1.81, 21.63], [-14.351, 4.999, 21.536], [-11.368, 1.811, 21.52], [-3.938, 0.221, 23.729], [-0.937, 3.408, 23.698], [-9.874, 0.216, 23.587], [-6.9, 3.411, 23.702], [-15.831, 0.214, 23.67], [-12.865, 3.41, 23.592], [-0.937, 0.214, 23.697], [-15.829, 3.414, 23.673], [-6.9, 0.215, 23.705], [-3.938, 3.403, 23.731], [-12.863, 0.216, 23.586], [-9.871, 3.409, 23.597], [-2.454, 1.814, 23.874], [-17.298, 5.001, 23.632], [-8.333, 1.813, 23.776], [-5.431, 5.002, 23.67], [-14.388, 1.814, 23.75], [-11.369, 5.001, 23.492]]}, "structure_relaxed_in_r2scan": {"lattice_angstrom": [[0.0, 6.376, 0.0], [-17.871, 0.0, 0.0], [3.8, 2.885, 45.066]], "species": ["O", "O", "O", "O", "O", "Nb", "O", "Nb", "Nb", "Nb", "Nb", "Nb", "Nb", "Nb", "Nb", "Nb", "Nb", "Nb", "O", "O", "Nb", "O", "O", "O", "O", "O", "O", "O", "O", "O", "Nb", "O", "Nb", "Nb", "Cd", "Te", "Te", "Te", "Te", "Cd", "Cd", "Cd", "Te", "Zn", "Te", "Zn", "Zn", "Zn", "Te", "Te", "Cd", "Te", "Te", "Te", "Cd", "Te", "Cd", "Cd", "Zn", "Te", "Zn", "Te", "Zn", "Te", "Zn", "Te", "Te", "Cd", "Te", "Cd", "Te", "Cd", "Te", "Cd", "Zn", "Te", "Zn", "Te", "Zn", "Te", "Zn", "Te", "Te", "Cd", "Te", "Cd", "Te", "Cd", "Te", "Cd", "Zn", "Te", "Zn", "Te", "Zn", "Te", "Zn", "Te", "Te", "Cd", "Te", "Cd", "Te", "Cd", "Te", "Cd", "Zn", "Te", "Zn", "Te", "Zn", "Te", "Zn", "Te", "Te", "Cd", "Te", "Cd", "Te", "Cd", "Te", "Cd", "Te", "Te", "Te", "Zn", "Zn", "Zn", "Zn", "Te", "Cd", "Cd", "Cd", "Cd", "Te", "Te", "Te", "Te", "O", "Nb", "O", "O", "O", "O", "O", "O", "O", "O", "Nb", "O", "Nb", "Nb", "O", "Nb", "O", "O", "Nb", "Nb", "Nb", "Nb", "Nb", "Nb", "Nb", "Nb", "Nb", "Nb", "O", "Nb", "Nb", "O", "O", "O", "O", "O", "O", "O", "O", "O", "O", "O", "O", "O", "O", "O", "O", "O", "Nb", "Nb", "Nb", "Nb", "Nb", "Nb", "Nb", "Nb", "Nb", "Nb", "Nb", "Nb", "Nb", "Nb", "Nb", "Nb", "Nb", "Nb", "O", "O", "O", "O", "O", "O", "O", "O", "O", "O", "O", "O", "O", "O", "O", "O", "O", "O", "Nb", "Nb", "Nb", "Nb", "Nb", "Nb"], "cartesian_positions_angstrom": [[-15.217, 5.333, -19.439], [-3.259, 5.313, -19.289], [-0.31, 2.143, -19.331], [-12.252, 2.13, -19.336], [-6.237, 2.122, -19.277], [-13.727, 3.767, -19.329], [-9.236, 5.31, -19.274], [-13.724, 0.554, -19.325], [-16.718, 3.75, -19.334], [-16.71, 0.543, -19.335], [-4.793, 0.461, -19.22], [-4.799, 3.804, -19.209], [-7.705, 3.733, -19.198], [-7.715, 0.524, -19.215], [-1.7, 3.839, -19.162], [-1.726, 0.424, -19.133], [-10.744, 0.495, -19.222], [-10.762, 3.75, -19.194], [-4.794, 3.825, -17.344], [-4.816, 0.412, -17.33], [-15.257, 2.093, -17.373], [-7.497, 3.962, -17.363], [-7.5, 0.275, -17.371], [-1.604, 3.875, -17.25], [-11.098, 0.25, -17.424], [-13.855, 3.656, -17.319], [-1.562, 0.366, -17.297], [-11.078, 3.971, -17.38], [-16.624, 3.69, -17.315], [-13.85, 0.584, -17.288], [-17.955, 5.317, -17.295], [-16.626, 0.575, -17.294], [-12.601, 5.307, -17.209], [-6.077, 5.338, -16.981], [-15.626, 3.095, -14.536], [-8.956, 5.124, -14.542], [-4.61, 4.899, -14.437], [-13.432, 4.928, -14.431], [-17.828, 4.862, -14.399], [-2.29, 3.442, -15.052], [-11.095, 3.505, -14.043], [-6.914, 3.453, -13.849], [-2.272, 1.563, -12.617], [-17.985, 0.035, -12.275], [-15.691, 1.425, -12.266], [-4.401, 0.039, -12.264], [-8.984, 6.264, -12.206], [-13.454, 0.027, -12.22], [-11.182, 1.424, -12.233], [-6.737, 1.357, -12.139], [-2.247, 3.121, -10.246], [-0.07, 4.928, -10.058], [-4.44, 4.92, -10.054], [-13.429, 4.901, -10.024], [-15.698, 3.218, -10.082], [-8.961, 4.864, -9.966], [-11.21, 3.165, -10.004], [-6.677, 3.206, -9.981], [-13.449, 0.004, -7.805], [-15.672, 1.478, -7.837], [-8.943, 0.013, -7.791], [-11.194, 1.441, -7.792], [-4.43, -0.003, -7.815], [-6.69, 1.444, -7.792], [-17.91, 0.001, -7.818], [-2.241, 1.509, -7.886], [-13.403, 4.912, -5.585], [-15.637, 3.188, -5.585], [-8.936, 4.912, -5.585], [-11.169, 3.188, -5.585], [-4.468, 4.912, -5.585], [-6.702, 3.188, -5.585], [-17.871, 4.912, -5.585], [-2.234, 3.188, -5.585], [-13.403, 0.0, -3.351], [-15.637, 1.464, -3.351], [-8.936, 0.0, -3.351], [-11.169, 1.464, -3.351], [-4.468, 0.0, -3.351], [-6.702, 1.464, -3.351], [-17.871, 0.0, -3.351], [-2.234, 1.464, -3.351], [-13.403, 4.912, -1.117], [-15.637, 3.188, -1.117], [-8.936, 4.912, -1.117], [-11.169, 3.188, -1.117], [-4.468, 4.912, -1.117], [-6.702, 3.188, -1.117], [-17.871, 4.912, -1.117], [-2.234, 3.188, -1.117], [-13.403, 0.0, 1.117], [-15.637, 1.464, 1.117], [-8.936, 0.0, 1.117], [-11.169, 1.464, 1.117], [-4.468, 0.0, 1.117], [-6.702, 1.464, 1.117], [-17.871, 0.0, 1.117], [-2.234, 1.464, 1.117], [-13.403, 4.912, 3.351], [-15.637, 3.188, 3.351], [-8.936, 4.912, 3.351], [-11.169, 3.188, 3.351], [-4.468, 4.912, 3.351], [-6.702, 3.188, 3.351], [-17.871, 4.912, 3.351], [-2.234, 3.188, 3.351], [-13.403, 0.0, 5.585], [-15.637, 1.464, 5.585], [-8.936, 0.0, 5.585], [-11.169, 1.464, 5.585], [-4.468, 0.0, 5.585], [-6.702, 1.464, 5.585], [-17.871, 0.0, 5.585], [-2.234, 1.464, 5.585], [-13.376, 4.925, 7.796], [-15.65, 3.274, 7.736], [-8.931, 4.924, 7.819], [-11.157, 3.181, 7.809], [-4.448, 4.927, 7.873], [-6.694, 3.207, 7.798], [-17.916, 4.94, 7.858], [-2.234, 3.148, 7.85], [-15.623, 1.462, 9.875], [-6.726, 1.428, 10.022], [-11.153, 1.488, 10.057], [-13.397, 6.364, 10.067], [-4.488, 0.014, 10.143], [-17.812, 6.404, 10.134], [-8.977, 6.308, 10.119], [-2.23, 1.453, 10.163], [-6.819, 3.565, 11.734], [-11.203, 3.65, 11.804], [-15.424, 3.441, 11.794], [-2.192, 3.621, 11.919], [-17.722, 4.968, 12.395], [-13.382, 5.189, 12.366], [-4.545, 4.986, 12.436], [-8.94, 5.112, 12.444], [-14.903, 1.867, 13.31], [-14.815, 1.822, 15.056], [-6.72, 3.446, 15.376], [-6.716, 0.216, 15.387], [-3.877, 3.413, 15.447], [-1.052, 3.42, 15.442], [-1.052, 0.248, 15.452], [-3.877, 0.253, 15.456], [-16.055, 0.25, 15.462], [-16.055, 3.415, 15.452], [-17.516, 5.028, 15.475], [-9.564, 3.179, 15.463], [-5.292, 5.024, 15.482], [-8.058, 1.819, 15.425], [-9.564, 0.478, 15.477], [-2.485, 1.822, 15.551], [-13.362, 3.146, 15.572], [-13.367, 0.52, 15.584], [-9.841, 3.337, 17.285], [-9.847, 0.329, 17.298], [-6.881, 3.443, 17.408], [-0.982, 3.439, 17.44], [-6.882, 0.218, 17.415], [-0.98, 0.228, 17.447], [-12.928, 3.382, 17.352], [-3.93, 3.42, 17.444], [-12.926, 0.285, 17.365], [-3.93, 0.248, 17.451], [-11.403, 1.833, 17.382], [-15.988, 3.559, 17.475], [-15.985, 0.096, 17.484], [-8.366, 5.017, 17.429], [-14.44, 5.018, 17.477], [-17.397, 1.832, 17.566], [-5.395, 1.833, 17.562], [-2.465, 5.019, 17.581], [-3.95, 0.232, 19.585], [-0.992, 3.435, 19.591], [-9.888, 0.235, 19.49], [-6.909, 3.429, 19.545], [-15.883, 0.257, 19.563], [-12.87, 3.441, 19.481], [-0.993, 0.223, 19.593], [-15.882, 3.4, 19.556], [-6.908, 0.231, 19.551], [-3.948, 3.427, 19.581], [-12.868, 0.222, 19.489], [-9.888, 3.424, 19.486], [-2.469, 1.828, 19.64], [-17.37, 5.018, 19.578], [-8.422, 1.831, 19.473], [-5.426, 5.018, 19.6], [-14.353, 1.83, 19.456], [-11.358, 5.016, 19.423], [-3.959, 0.225, 21.647], [-0.977, 3.396, 21.667], [-9.905, 0.241, 21.565], [-6.92, 3.454, 21.622], [-15.871, 0.216, 21.636], [-12.869, 3.444, 21.536], [-0.976, 0.26, 21.671], [-15.866, 3.446, 21.631], [-6.917, 0.206, 21.629], [-3.958, 3.431, 21.644], [-12.869, 0.223, 21.547], [-9.906, 3.427, 21.564], [-2.464, 5.016, 21.673], [-17.345, 1.828, 21.644], [-8.42, 5.018, 21.604], [-5.45, 1.829, 21.649], [-14.365, 5.019, 21.577], [-11.392, 1.834, 21.559], [-3.951, 0.236, 23.716], [-0.969, 3.428, 23.717], [-9.906, 0.232, 23.634], [-6.928, 3.426, 23.696], [-15.863, 0.241, 23.709], [-12.895, 3.423, 23.617], [-0.968, 0.226, 23.714], [-15.86, 3.423, 23.697], [-6.929, 0.231, 23.707], [-3.952, 3.42, 23.713], [-12.881, 0.234, 23.618], [-9.902, 3.426, 23.635], [-2.442, 1.828, 23.771], [-17.324, 5.012, 23.726], [-8.41, 1.828, 23.743], [-5.46, 5.023, 23.795], [-14.421, 1.826, 23.69], [-11.4, 5.002, 23.635]]}}, {"contact_face": "(100)", "contact_strains_percent": [5.9, 0.8], "area_angstrom2": 114.0, "formula": "Cd28Nb58O66Te52Zn24", "electron_barrier_eV": 0.42, "hole_barrier_eV": 1.06, "interface_energy_J_per_m2": 0.09, "rough_electron_barriers_at_the_semiconductors_upper_and_lower_faces_from_the_field_in_its_middle_eV": [0.31, 0.52], "k_mesh": [4, 2, 1], "largest_force_eV_per_angstrom": 0.264, "relaxation_settled": false, "thickest_mixed_layer_angstrom": 0.0, "contact_atoms": 124, "contact_atoms_over_3.6_angstrom_from_the_semiconductors": 97, "structure_from_the_learned_potential": {"lattice_angstrom": [[8.936, 0.0, 0.0], [0.0, 12.753, 0.0], [4.405, -0.354, 44.91]], "species": ["O", "O", "O", "O", "O", "O", "Nb", "Nb", "Nb", "Nb", "Nb", "Nb", "Nb", "Nb", "Nb", "Nb", "Nb", "Nb", "O", "O", "Nb", "Nb", "O", "Nb", "Nb", "Nb", "O", "O", "O", "O", "O", "O", "O", "O", "O", "Cd", "Cd", "Te", "Te", "Te", "Te", "Cd", "Cd", "Te", "Te", "Zn", "Zn", "Zn", "Zn", "Te", "Te", "Cd", "Cd", "Te", "Te", "Cd", "Cd", "Te", "Te", "Zn", "Te", "Zn", "Te", "Zn", "Te", "Zn", "Te", "Te", "Cd", "Te", "Cd", "Te", "Cd", "Te", "Cd", "Zn", "Te", "Zn", "Te", "Zn", "Te", "Zn", "Te", "Te", "Cd", "Te", "Cd", "Te", "Cd", "Te", "Cd", "Zn", "Te", "Zn", "Te", "Zn", "Te", "Zn", "Te", "Te", "Cd", "Te", "Cd", "Te", "Cd", "Te", "Cd", "Zn", "Te", "Zn", "Te", "Zn", "Te", "Zn", "Te", "Te", "Cd", "Te", "Cd", "Te", "Cd", "Te", "Cd", "Te", "Te", "Zn", "Zn", "Zn", "Zn", "Te", "Te", "Cd", "Cd", "Cd", "Cd", "Te", "Te", "Te", "Te", "O", "O", "O", "O", "O", "O", "O", "Nb", "Nb", "O", "O", "Nb", "Nb", "Nb", "O", "O", "O", "Nb", "Nb", "Nb", "Nb", "Nb", "Nb", "Nb", "Nb", "Nb", "Nb", "Nb", "Nb", "O", "O", "O", "O", "O", "O", "O", "O", "O", "O", "O", "O", "O", "O", "O", "O", "O", "O", "Nb", "Nb", "Nb", "Nb", "Nb", "Nb", "Nb", "Nb", "Nb", "Nb", "Nb", "Nb", "Nb", "Nb", "Nb", "Nb", "Nb", "Nb", "O", "O", "O", "O", "O", "O", "O", "O", "O", "O", "O", "O", "O", "O", "O", "O", "O", "O", "Nb", "Nb", "Nb", "Nb", "Nb", "Nb"], "cartesian_positions_angstrom": [[6.596, 2.43, -19.284], [2.152, 2.424, -19.265], [2.129, 10.941, -19.271], [6.611, 10.931, -19.266], [2.153, 6.704, -19.203], [6.601, 6.7, -19.197], [8.88, 10.89, -19.229], [8.854, 6.811, -19.167], [6.452, 4.552, -19.162], [8.864, 2.373, -19.158], [6.51, 0.303, -19.201], [4.432, 11.098, -19.183], [4.398, 2.454, -19.186], [2.29, 4.549, -19.166], [2.035, 0.312, -19.164], [1.968, 8.831, -19.136], [6.782, 8.815, -19.131], [4.38, 6.554, -19.094], [4.256, 11.114, -17.325], [8.813, 10.956, -17.29], [8.867, 4.516, -17.255], [8.851, 8.743, -17.226], [4.37, 6.485, -17.21], [-0.026, 0.321, -17.224], [4.386, 4.501, -17.189], [4.642, 0.322, -17.166], [2.128, 4.496, -17.193], [6.605, 4.491, -17.194], [8.853, 6.67, -17.161], [1.992, 0.32, -17.185], [6.634, 0.324, -17.144], [8.83, 2.415, -17.13], [6.862, 8.935, -17.117], [1.903, 8.944, -17.114], [4.367, 2.359, -17.129], [2.306, 9.94, -15.056], [6.656, 9.877, -14.926], [8.938, 11.52, -14.443], [4.494, 11.58, -14.449], [8.89, 4.784, -14.349], [4.422, 4.756, -14.273], [2.166, 3.277, -13.853], [6.67, 3.271, -13.872], [2.229, 8.032, -12.671], [6.679, 8.0, -12.634], [0.002, 6.586, -12.344], [4.435, 6.581, -12.304], [0.011, 12.581, -12.072], [4.486, 12.63, -12.061], [2.229, 1.288, -12.02], [6.724, 1.298, -12.02], [2.231, 9.436, -10.184], [6.696, 9.446, -10.166], [0.006, 5.039, -10.121], [4.466, 5.029, -10.097], [6.712, 3.298, -9.979], [2.236, 3.288, -9.979], [4.461, 11.152, -9.926], [-0.003, 11.142, -9.914], [-0.004, 0.0, -7.783], [6.699, 7.839, -7.846], [0.001, 6.391, -7.8], [6.698, 1.477, -7.822], [4.465, 0.0, -7.785], [2.232, 7.844, -7.851], [4.464, 6.392, -7.792], [2.229, 1.474, -7.819], [0.0, 11.288, -5.585], [6.702, 9.564, -5.585], [0.0, 4.912, -5.585], [6.702, 3.188, -5.585], [4.468, 11.288, -5.585], [2.234, 9.564, -5.585], [4.468, 4.912, -5.585], [2.234, 3.188, -5.585], [0.0, 0.0, -3.351], [6.702, 7.841, -3.351], [0.0, 6.376, -3.351], [6.702, 1.464, -3.351], [4.468, 0.0, -3.351], [2.234, 7.841, -3.351], [4.468, 6.376, -3.351], [2.234, 1.464, -3.351], [0.0, 11.288, -1.117], [6.702, 9.564, -1.117], [0.0, 4.912, -1.117], [6.702, 3.188, -1.117], [4.468, 11.288, -1.117], [2.234, 9.564, -1.117], [4.468, 4.912, -1.117], [2.234, 3.188, -1.117], [0.0, 0.0, 1.117], [6.702, 7.841, 1.117], [0.0, 6.376, 1.117], [6.702, 1.464, 1.117], [4.468, 0.0, 1.117], [2.234, 7.841, 1.117], [4.468, 6.376, 1.117], [2.234, 1.464, 1.117], [0.0, 11.288, 3.351], [6.702, 9.564, 3.351], [0.0, 4.912, 3.351], [6.702, 3.188, 3.351], [4.468, 11.288, 3.351], [2.234, 9.564, 3.351], [4.468, 4.912, 3.351], [2.234, 3.188, 3.351], [0.0, 0.0, 5.585], [6.702, 7.841, 5.585], [0.0, 6.376, 5.585], [6.702, 1.464, 5.585], [4.468, 0.0, 5.585], [2.234, 7.841, 5.585], [4.468, 6.376, 5.585], [2.234, 1.464, 5.585], [0.012, 11.202, 7.783], [6.71, 9.49, 7.837], [0.01, 4.996, 7.885], [6.711, 3.279, 7.719], [4.466, 11.2, 7.774], [2.241, 9.469, 7.855], [4.466, 4.99, 7.882], [2.238, 3.258, 7.738], [6.71, 1.374, 9.829], [2.241, 1.4, 9.885], [4.469, 12.717, 9.91], [0.017, 12.726, 9.919], [4.456, 6.418, 10.143], [8.937, 6.431, 10.145], [6.693, 7.886, 10.226], [2.231, 7.905, 10.269], [6.712, 3.365, 11.661], [2.228, 3.373, 11.765], [6.708, 10.054, 11.981], [2.248, 10.077, 12.052], [4.488, 4.815, 12.316], [8.92, 4.83, 12.304], [4.489, 11.663, 12.314], [-0.007, 11.661, 12.323], [4.304, 2.076, 15.136], [8.726, 2.074, 15.268], [6.596, -0.008, 15.228], [6.609, 4.156, 15.235], [1.886, -0.011, 15.273], [1.902, 4.166, 15.293], [8.745, 6.347, 15.31], [4.623, 4.106, 15.282], [4.62, 0.045, 15.272], [1.793, 8.475, 15.392], [8.739, 10.58, 15.295], [8.768, 8.477, 15.354], [8.802, 4.248, 15.316], [8.818, -0.085, 15.322], [6.817, 8.473, 15.432], [4.234, 5.991, 15.466], [4.185, 10.893, 15.401], [2.067, 8.456, 17.297], [4.346, 6.376, 17.322], [4.365, 10.644, 17.278], [6.442, 8.449, 17.327], [4.356, 2.026, 17.224], [1.895, 4.2, 17.25], [8.806, 2.126, 17.265], [1.952, -0.046, 17.242], [6.64, 4.194, 17.31], [6.472, -0.045, 17.3], [8.802, 6.244, 17.306], [8.821, 10.651, 17.296], [6.548, 6.33, 17.383], [6.538, 10.583, 17.371], [2.054, 6.327, 17.372], [2.07, 2.082, 17.336], [2.066, 10.593, 17.363], [6.574, 2.078, 17.404], [8.768, 6.319, 19.45], [8.769, 2.082, 19.429], [8.746, 10.597, 19.432], [4.28, 6.347, 19.442], [4.285, 2.089, 19.376], [4.255, 10.59, 19.424], [6.549, 8.469, 19.447], [6.56, 4.2, 19.427], [6.555, -0.028, 19.419], [2.069, 8.469, 19.446], [2.09, 4.192, 19.426], [2.089, -0.02, 19.419], [8.789, 8.456, 19.499], [8.821, 4.193, 19.363], [8.844, -0.024, 19.461], [4.299, 8.476, 19.302], [4.309, 4.222, 19.466], [4.326, -0.055, 19.387], [8.785, 6.451, 21.532], [8.806, 1.996, 21.51], [8.798, 10.514, 21.514], [4.316, 6.213, 21.507], [4.332, 2.164, 21.49], [4.333, 10.684, 21.487], [6.704, 8.457, 21.528], [6.377, 4.21, 21.504], [6.471, -0.043, 21.489], [1.913, 8.459, 21.532], [2.246, 4.21, 21.512], [2.013, -0.042, 21.506], [6.547, 6.334, 21.512], [6.554, 2.088, 21.498], [6.55, 10.586, 21.501], [2.083, 6.336, 21.518], [2.093, 2.085, 21.512], [2.08, 10.585, 21.511], [8.778, 6.342, 23.611], [8.758, 2.09, 23.587], [8.734, 10.586, 23.582], [4.316, 6.328, 23.6], [4.297, 2.078, 23.59], [4.28, 10.586, 23.541], [6.561, 8.464, 23.616], [6.55, 4.205, 23.583], [6.551, -0.027, 23.572], [2.076, 8.464, 23.618], [2.088, 4.21, 23.588], [2.087, -0.035, 23.58], [8.786, 8.457, 23.554], [8.786, 4.232, 23.696], [8.796, -0.045, 23.575], [4.316, 8.455, 23.688], [4.321, 4.198, 23.494], [4.367, -0.038, 23.544]]}, "structure_relaxed_in_r2scan": {"lattice_angstrom": [[8.936, 0.0, 0.0], [0.0, 12.753, 0.0], [4.386, -0.079, 44.521]], "species": ["O", "O", "O", "O", "O", "O", "Nb", "Nb", "Nb", "Nb", "Nb", "Nb", "Nb", "Nb", "Nb", "Nb", "Nb", "Nb", "O", "O", "Nb", "Nb", "O", "Nb", "Nb", "Nb", "O", "O", "O", "O", "O", "O", "O", "O", "O", "Cd", "Cd", "Te", "Te", "Te", "Te", "Cd", "Cd", "Te", "Te", "Zn", "Zn", "Zn", "Zn", "Te", "Te", "Cd", "Cd", "Te", "Te", "Cd", "Cd", "Te", "Te", "Zn", "Te", "Zn", "Te", "Zn", "Te", "Zn", "Te", "Te", "Cd", "Te", "Cd", "Te", "Cd", "Te", "Cd", "Zn", "Te", "Zn", "Te", "Zn", "Te", "Zn", "Te", "Te", "Cd", "Te", "Cd", "Te", "Cd", "Te", "Cd", "Zn", "Te", "Zn", "Te", "Zn", "Te", "Zn", "Te", "Te", "Cd", "Te", "Cd", "Te", "Cd", "Te", "Cd", "Zn", "Te", "Zn", "Te", "Zn", "Te", "Zn", "Te", "Te", "Cd", "Te", "Cd", "Te", "Cd", "Te", "Cd", "Te", "Te", "Zn", "Zn", "Zn", "Zn", "Te", "Te", "Cd", "Cd", "Cd", "Cd", "Te", "Te", "Te", "Te", "O", "O", "O", "O", "O", "O", "O", "Nb", "Nb", "O", "O", "Nb", "Nb", "Nb", "O", "O", "O", "Nb", "Nb", "Nb", "Nb", "Nb", "Nb", "Nb", "Nb", "Nb", "Nb", "Nb", "Nb", "O", "O", "O", "O", "O", "O", "O", "O", "O", "O", "O", "O", "O", "O", "O", "O", "O", "O", "Nb", "Nb", "Nb", "Nb", "Nb", "Nb", "Nb", "Nb", "Nb", "Nb", "Nb", "Nb", "Nb", "Nb", "Nb", "Nb", "Nb", "Nb", "O", "O", "O", "O", "O", "O", "O", "O", "O", "O", "O", "O", "O", "O", "O", "O", "O", "O", "Nb", "Nb", "Nb", "Nb", "Nb", "Nb"], "cartesian_positions_angstrom": [[6.584, 2.382, -19.282], [2.133, 2.385, -19.274], [2.104, 10.883, -19.292], [6.589, 10.886, -19.262], [2.114, 6.663, -19.239], [6.599, 6.659, -19.221], [8.847, 10.825, -19.221], [8.844, 6.71, -19.164], [6.5, 4.523, -19.154], [8.843, 2.38, -19.155], [6.483, 0.257, -19.162], [4.393, 10.961, -19.159], [4.382, 2.376, -19.168], [2.133, 4.515, -19.152], [2.114, 0.267, -19.156], [1.976, 8.781, -19.146], [6.712, 8.778, -19.11], [4.382, 6.606, -19.094], [4.243, 11.012, -17.304], [8.801, 10.92, -17.281], [8.866, 4.497, -17.263], [8.841, 8.707, -17.247], [4.315, 6.457, -17.253], [-0.047, 0.256, -17.252], [4.399, 4.446, -17.228], [4.449, 0.286, -17.216], [2.097, 4.468, -17.193], [6.593, 4.467, -17.195], [8.821, 6.616, -17.176], [2.082, 0.251, -17.187], [6.563, 0.258, -17.19], [8.823, 2.366, -17.142], [6.838, 8.916, -17.122], [1.901, 8.913, -17.136], [4.333, 2.361, -17.12], [2.396, 10.104, -15.295], [6.637, 9.956, -15.038], [8.965, 11.535, -14.481], [4.521, 11.671, -14.44], [8.933, 4.735, -14.356], [4.475, 4.738, -14.323], [2.235, 3.254, -13.865], [6.704, 3.243, -13.851], [2.249, 8.04, -12.705], [6.7, 8.001, -12.672], [0.034, 6.591, -12.388], [4.443, 6.584, -12.348], [0.032, 12.559, -12.097], [4.49, 12.638, -12.026], [2.239, 1.292, -11.994], [6.747, 1.284, -11.982], [2.242, 9.401, -10.231], [6.715, 9.428, -10.216], [0.011, 5.052, -10.123], [4.48, 5.03, -10.107], [6.726, 3.308, -9.984], [2.236, 3.309, -9.985], [4.471, 11.124, -9.912], [0.017, 11.123, -9.919], [0.005, -0.004, -7.808], [6.707, 7.846, -7.848], [0.008, 6.395, -7.812], [6.707, 1.479, -7.816], [4.472, -0.002, -7.804], [2.242, 7.846, -7.846], [4.474, 6.392, -7.811], [2.237, 1.48, -7.818], [0.0, 11.288, -5.585], [6.702, 9.564, -5.585], [0.0, 4.912, -5.585], [6.702, 3.188, -5.585], [4.468, 11.288, -5.585], [2.234, 9.564, -5.585], [4.468, 4.912, -5.585], [2.234, 3.188, -5.585], [0.0, 0.0, -3.351], [6.702, 7.841, -3.351], [0.0, 6.376, -3.351], [6.702, 1.464, -3.351], [4.468, 0.0, -3.351], [2.234, 7.841, -3.351], [4.468, 6.376, -3.351], [2.234, 1.464, -3.351], [0.0, 11.288, -1.117], [6.702, 9.564, -1.117], [0.0, 4.912, -1.117], [6.702, 3.188, -1.117], [4.468, 11.288, -1.117], [2.234, 9.564, -1.117], [4.468, 4.912, -1.117], [2.234, 3.188, -1.117], [0.0, 0.0, 1.117], [6.702, 7.841, 1.117], [0.0, 6.376, 1.117], [6.702, 1.464, 1.117], [4.468, 0.0, 1.117], [2.234, 7.841, 1.117], [4.468, 6.376, 1.117], [2.234, 1.464, 1.117], [0.0, 11.288, 3.351], [6.702, 9.564, 3.351], [0.0, 4.912, 3.351], [6.702, 3.188, 3.351], [4.468, 11.288, 3.351], [2.234, 9.564, 3.351], [4.468, 4.912, 3.351], [2.234, 3.188, 3.351], [0.0, 0.0, 5.585], [6.702, 7.841, 5.585], [0.0, 6.376, 5.585], [6.702, 1.464, 5.585], [4.468, 0.0, 5.585], [2.234, 7.841, 5.585], [4.468, 6.376, 5.585], [2.234, 1.464, 5.585], [0.009, 11.116, 7.696], [6.708, 9.412, 7.94], [0.003, 5.019, 7.881], [6.711, 3.27, 7.764], [4.464, 11.112, 7.692], [2.235, 9.392, 7.959], [4.473, 5.008, 7.87], [2.234, 3.28, 7.752], [6.722, 1.244, 9.765], [2.239, 1.279, 9.77], [4.467, 12.578, 9.845], [0.03, 12.556, 9.874], [4.427, 6.512, 10.126], [8.953, 6.513, 10.149], [6.689, 7.939, 10.385], [2.23, 7.987, 10.442], [6.702, 3.207, 11.625], [2.225, 3.22, 11.669], [6.67, 9.91, 12.575], [2.322, 9.871, 12.847], [4.473, 4.704, 12.103], [8.923, 4.708, 12.127], [4.457, 11.574, 12.245], [0.035, 11.515, 12.259], [4.25, 2.295, 14.892], [8.725, 2.303, 14.924], [6.486, 0.201, 14.963], [6.507, 4.391, 14.972], [1.978, 0.188, 14.966], [1.981, 4.4, 14.968], [8.719, 6.548, 14.958], [4.405, 4.372, 15.006], [4.412, 0.231, 14.999], [1.801, 8.81, 14.893], [8.682, 10.841, 15.034], [8.768, 8.664, 15.028], [8.809, 4.44, 15.037], [8.813, 0.179, 15.025], [6.733, 8.801, 14.963], [4.197, 6.361, 15.051], [4.144, 10.984, 15.096], [1.913, 8.709, 16.907], [4.348, 6.522, 16.893], [4.347, 10.866, 16.944], [6.538, 8.699, 16.866], [4.322, 2.297, 16.948], [1.996, 4.438, 16.924], [8.788, 2.309, 16.934], [1.984, 0.192, 16.926], [6.416, 4.442, 16.954], [6.407, 0.187, 16.953], [8.799, 6.619, 16.939], [8.789, 10.78, 16.985], [6.515, 6.571, 17.013], [6.506, 10.822, 17.054], [2.031, 6.592, 17.014], [2.046, 2.313, 17.052], [2.022, 10.809, 17.051], [6.513, 2.311, 17.06], [8.71, 6.556, 19.074], [8.722, 2.312, 19.063], [8.692, 10.82, 19.096], [4.237, 6.577, 19.082], [4.238, 2.316, 19.083], [4.228, 10.804, 19.091], [6.529, 8.692, 19.074], [6.551, 4.444, 19.082], [6.544, 0.188, 19.086], [2.062, 8.688, 19.07], [2.083, 4.448, 19.083], [2.08, 0.19, 19.086], [8.773, 8.684, 19.077], [8.793, 4.423, 19.103], [8.79, 0.202, 19.114], [4.293, 8.683, 19.065], [4.308, 4.461, 19.069], [4.301, 0.178, 19.075], [8.794, 6.565, 21.156], [8.813, 2.319, 21.134], [8.794, 10.804, 21.156], [4.332, 6.555, 21.141], [4.342, 2.326, 21.16], [4.328, 10.826, 21.136], [6.477, 8.687, 21.142], [6.464, 4.442, 21.144], [6.447, 0.179, 21.142], [1.976, 8.685, 21.14], [1.987, 4.443, 21.157], [1.989, 0.174, 21.157], [6.523, 6.564, 21.147], [6.534, 2.315, 21.145], [6.511, 10.81, 21.139], [2.05, 6.566, 21.15], [2.057, 2.316, 21.149], [2.051, 10.807, 21.15], [8.713, 6.578, 23.222], [8.715, 2.313, 23.209], [8.696, 10.801, 23.201], [4.25, 6.55, 23.222], [4.25, 2.313, 23.234], [4.238, 10.82, 23.194], [6.512, 8.69, 23.218], [6.552, 4.446, 23.213], [6.537, 0.186, 23.207], [2.056, 8.692, 23.223], [2.067, 4.445, 23.219], [2.068, 0.187, 23.212], [8.756, 8.683, 23.2], [8.772, 4.459, 23.225], [8.768, 0.169, 23.208], [4.282, 8.678, 23.24], [4.311, 4.422, 23.186], [4.305, 0.21, 23.169]]}}, {"contact_face": "(110)", "contact_strains_percent": [6.9, 5.9], "area_angstrom2": 57.0, "formula": "Cd14Nb19O26Te26Zn12", "electron_barrier_eV": 0.67, "hole_barrier_eV": 0.81, "interface_energy_J_per_m2": -0.5, "rough_electron_barriers_at_the_semiconductors_upper_and_lower_faces_from_the_field_in_its_middle_eV": [0.74, 0.59], "k_mesh": [4, 4, 1], "largest_force_eV_per_angstrom": 0.091, "relaxation_settled": true, "thickest_mixed_layer_angstrom": 0.0, "contact_atoms": 45, "contact_atoms_over_3.6_angstrom_from_the_semiconductors": 30, "structure_from_the_learned_potential": {"lattice_angstrom": [[4.468, 6.376, 0.0], [-4.468, 6.376, 0.0], [0.075, -5.878, 39.676]], "species": ["O", "Nb", "Nb", "O", "O", "O", "O", "Nb", "O", "O", "Nb", "O", "Te", "Cd", "Cd", "Te", "Zn", "Te", "Te", "Zn", "Cd", "Cd", "Te", "Te", "Zn", "Te", "Zn", "Te", "Te", "Cd", "Te", "Cd", "Zn", "Te", "Zn", "Te", "Te", "Cd", "Te", "Cd", "Zn", "Te", "Zn", "Te", "Te", "Cd", "Te", "Cd", "Zn", "Te", "Zn", "Te", "Te", "Cd", "Te", "Cd", "Zn", "Zn", "Te", "Te", "Te", "Te", "Cd", "Cd", "O", "O", "Nb", "Nb", "O", "O", "O", "Nb", "O", "Nb", "O", "Nb", "O", "Nb", "Nb", "O", "O", "O", "O", "Nb", "Nb", "O", "O", "Nb", "Nb", "Nb", "Nb", "O", "O", "O", "O", "Nb", "Nb"], "cartesian_positions_angstrom": [[-0.031, 4.358, -18.331], [2.179, 7.494, -18.099], [-2.15, 7.47, -18.105], [-0.025, 10.956, -18.012], [0.01, 7.702, -18.191], [2.52, 6.342, -16.674], [-2.528, 6.312, -16.7], [0.001, 9.705, -16.52], [-1.69, 8.904, -16.572], [1.708, 8.937, -16.591], [-0.005, 0.131, -16.419], [0.012, 1.646, -15.447], [0.008, 5.215, -14.715], [1.693, 3.043, -14.589], [-1.684, 3.05, -14.595], [0.004, 11.03, -14.174], [-0.0, 6.238, -12.35], [-2.222, 7.832, -12.333], [2.22, 7.838, -12.339], [-0.003, 0.177, -11.941], [2.204, 3.179, -10.084], [-2.199, 3.181, -10.086], [0.001, 4.929, -10.051], [0.0, 11.242, -9.958], [-4.47, 6.397, -7.766], [-2.238, 7.849, -7.838], [-0.001, 6.387, -7.8], [2.233, 7.85, -7.84], [0.0, 11.288, -5.585], [2.234, 3.188, -5.585], [0.0, 4.912, -5.585], [2.234, 9.564, -5.585], [-4.468, 6.376, -3.351], [-2.234, 7.841, -3.351], [0.0, 6.376, -3.351], [2.234, 7.841, -3.351], [0.0, 11.288, -1.117], [2.234, 3.188, -1.117], [0.0, 4.912, -1.117], [2.234, 9.564, -1.117], [-4.468, 6.376, 1.117], [-2.234, 7.841, 1.117], [0.0, 6.376, 1.117], [2.234, 7.841, 1.117], [0.0, 11.288, 3.351], [2.234, 3.188, 3.351], [0.0, 4.912, 3.351], [2.234, 9.564, 3.351], [-4.468, 6.376, 5.585], [-2.234, 7.841, 5.585], [0.0, 6.376, 5.585], [2.234, 7.841, 5.585], [0.005, 11.278, 7.779], [2.26, 3.159, 7.846], [-0.002, 4.857, 7.774], [2.215, 9.533, 7.853], [0.003, 6.374, 9.922], [-4.449, 6.357, 9.985], [2.235, 7.784, 10.078], [-2.223, 7.815, 10.089], [0.02, 11.268, 12.123], [-0.097, 4.822, 12.161], [-2.092, 9.539, 12.29], [1.848, 9.23, 12.415], [0.044, 1.579, 13.18], [0.11, 8.047, 13.491], [-0.217, 6.592, 14.436], [0.015, 3.037, 14.46], [-2.229, 6.568, 14.525], [2.042, 3.047, 14.525], [-1.993, 3.056, 14.541], [0.022, 0.188, 14.565], [2.381, 6.567, 14.562], [2.441, 7.978, 15.869], [0.009, 4.841, 15.86], [-2.362, 8.068, 15.931], [0.046, 11.365, 16.098], [-0.019, 3.341, 17.333], [0.044, 9.809, 17.395], [-2.219, 3.332, 17.358], [2.26, 3.309, 17.345], [-2.213, 6.486, 17.418], [2.249, 6.465, 17.401], [0.004, 6.397, 17.312], [0.021, 0.217, 17.393], [0.017, 1.828, 18.829], [0.039, 8.045, 18.679], [-2.126, 4.89, 18.778], [2.235, 4.862, 18.739], [-0.057, 0.038, 20.309], [0.025, 6.558, 20.184], [2.23, 6.439, 20.162], [-2.198, 6.466, 20.192], [-2.157, 3.331, 20.254], [2.248, 3.328, 20.238], [0.034, 3.524, 20.078], [0.02, 9.601, 20.227]]}, "structure_relaxed_in_r2scan": {"lattice_angstrom": [[4.468, 6.376, 0.0], [-4.468, 6.376, 0.0], [-0.028, -5.745, 39.615]], "species": ["O", "Nb", "Nb", "O", "O", "O", "O", "Nb", "O", "O", "Nb", "O", "Te", "Cd", "Cd", "Te", "Zn", "Te", "Te", "Zn", "Cd", "Cd", "Te", "Te", "Zn", "Te", "Zn", "Te", "Te", "Cd", "Te", "Cd", "Zn", "Te", "Zn", "Te", "Te", "Cd", "Te", "Cd", "Zn", "Te", "Zn", "Te", "Te", "Cd", "Te", "Cd", "Zn", "Te", "Zn", "Te", "Te", "Cd", "Te", "Cd", "Zn", "Zn", "Te", "Te", "Te", "Te", "Cd", "Cd", "O", "O", "Nb", "Nb", "O", "O", "O", "Nb", "O", "Nb", "O", "Nb", "O", "Nb", "Nb", "O", "O", "O", "O", "Nb", "Nb", "O", "O", "Nb", "Nb", "Nb", "Nb", "O", "O", "O", "O", "Nb", "Nb"], "cartesian_positions_angstrom": [[0.185, 4.315, -18.224], [2.406, 7.493, -18.032], [-1.972, 7.336, -17.959], [0.106, 10.996, -18.054], [0.11, 7.689, -18.108], [2.468, 6.245, -16.599], [-2.554, 6.258, -16.648], [0.098, 9.568, -16.681], [-1.627, 8.817, -16.526], [1.848, 8.945, -16.581], [-0.076, 0.299, -16.386], [-0.0, 1.761, -15.36], [0.005, 5.294, -14.689], [1.76, 3.174, -14.574], [-1.717, 3.174, -14.487], [-0.035, 11.001, -14.289], [-0.019, 6.265, -12.314], [-2.242, 7.838, -12.347], [2.227, 7.826, -12.321], [0.003, 0.13, -12.026], [2.195, 3.161, -10.103], [-2.203, 3.166, -10.089], [-0.003, 4.928, -10.035], [-0.004, 11.236, -9.988], [-4.47, 6.379, -7.793], [-2.241, 7.85, -7.833], [-0.004, 6.386, -7.802], [2.236, 7.848, -7.827], [0.0, 11.288, -5.585], [2.234, 3.188, -5.585], [0.0, 4.912, -5.585], [2.234, 9.564, -5.585], [-4.468, 6.376, -3.351], [-2.234, 7.841, -3.351], [0.0, 6.376, -3.351], [2.234, 7.841, -3.351], [0.0, 11.288, -1.117], [2.234, 3.188, -1.117], [0.0, 4.912, -1.117], [2.234, 9.564, -1.117], [-4.468, 6.376, 1.117], [-2.234, 7.841, 1.117], [0.0, 6.376, 1.117], [2.234, 7.841, 1.117], [0.0, 11.288, 3.351], [2.234, 3.188, 3.351], [0.0, 4.912, 3.351], [2.234, 9.564, 3.351], [-4.468, 6.376, 5.585], [-2.234, 7.841, 5.585], [0.0, 6.376, 5.585], [2.234, 7.841, 5.585], [-0.004, 11.286, 7.789], [2.248, 3.159, 7.85], [-0.008, 4.864, 7.772], [2.204, 9.537, 7.853], [0.006, 6.382, 9.93], [-4.451, 6.357, 10.009], [2.232, 7.794, 10.072], [-2.223, 7.82, 10.086], [-0.028, 11.319, 12.177], [-0.134, 4.816, 12.142], [-2.136, 9.537, 12.3], [1.825, 9.28, 12.39], [0.172, 1.647, 13.212], [0.15, 8.037, 13.471], [-0.201, 6.603, 14.434], [0.008, 3.089, 14.512], [-2.206, 6.603, 14.538], [2.088, 3.086, 14.598], [-1.973, 3.106, 14.515], [0.083, 0.249, 14.574], [2.486, 6.624, 14.585], [2.445, 8.05, 15.884], [0.075, 4.922, 15.904], [-2.179, 8.137, 15.933], [0.142, 11.467, 16.055], [-0.051, 3.411, 17.343], [0.083, 9.963, 17.346], [-2.178, 3.427, 17.351], [2.401, 3.416, 17.359], [-2.16, 6.581, 17.439], [2.29, 6.541, 17.433], [0.053, 6.506, 17.308], [0.034, 0.294, 17.436], [0.099, 1.916, 18.833], [0.136, 8.181, 18.682], [-2.12, 4.959, 18.777], [2.457, 4.928, 18.769], [-0.002, 0.063, 20.333], [-0.01, 6.742, 20.183], [2.283, 6.548, 20.166], [-2.168, 6.569, 20.196], [-2.111, 3.431, 20.258], [2.293, 3.493, 20.238], [0.05, 3.618, 20.116], [0.089, 9.707, 20.202]]}}], "notes_on_the_results": {"notes": ["the relaxation of cell 2 stopped before it had settled, so those values aren't a fully relaxed interface's", "a negative interface energy may mean that the two crystals gain by reacting, or may come from where a free chemical potential was put in its range. The barrier is that of the arrangements found, and another search could give a different one", "the search could add or remove atoms at the chemical potentials given, as if from a reservoir, and the interface energy includes what that gained; had the two crystals been their only source, with pure elements left over or the alloy's proportions shifted, the same cells would give 1.53 J/m², or less if those elements reacted in turn"]}, "run_times": ["structure search with the learned potential PET-MAD, 4 runs (97 to 228 atoms): 680 to 1,292 s each on 16 vCPUs (AMD EPYC, Intel Xeon).", "r²SCAN relaxation in our DFT code, 2 runs (228 atoms): 1,116 to 1,180 s each on 60 vCPUs (AMD EPYC).", "r²SCAN single point in our DFT code (228 atoms): 756 s on 60 vCPUs (Intel Xeon).", "r²SCAN single point in our DFT code (228 atoms): 218 s on 60 vCPUs (AMD EPYC).", "r²SCAN relaxation in our DFT code (97 atoms): 362 s on 16 vCPUs (AMD EPYC).", "r²SCAN single point in our DFT code (97 atoms): 106 s on 16 vCPUs (AMD EPYC)."]}